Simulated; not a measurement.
{"formula": "Y2Pt4SnGe3", "space_group": "P-4m2", "property": "plasma frequency and Fermi velocity", "method": {"name": "r²SCAN", "program": "The DFT code and BoltzTraP2 26.3.1", "known_error": "In our tests on 28 metals, its plasma frequencies missed the measured ones by 13% in the median and were mostly too high, most of all in the magnets Fe and FeSn, at 1.7 and 2.6 times the measured."}, "notes": ["BoltzTraP2 interpolated the bands from 1734 irreducible k-points. The sums over the Fermi surface are at 300 K, without spin–orbit coupling. The plasma frequency is Drude's, unscreened. All electrons are taken to have one mean free path λ, which isn't calculated. Correlations that make electrons heavier are left out."], "structure": {"cell": {"a": 4.158, "c": 11.029}, "sites": [["Y", "2g", 0, 0.5, 0.232], ["Pt", "1a", 0, 0, 0], ["Pt", "1b", 0.5, 0.5, 0], ["Pt", "2g", 0, 0.5, 0.6507], ["Sn", "1c", 0.5, 0.5, 0.5], ["Ge", "1d", 0, 0, 0.5], ["Ge", "2g", 0, 0.5, 0.8684]], "relaxed_in": "r²SCAN", "starting_structure": "a calculated one from the Alexandria database"}, "values": {"plasma_frequency_eV": 4.64, "rms_fermi_velocity_1e5_m_per_s": 4.98, "resistivity_times_mean_free_path_1e-16_ohm_m2": 12.3, "lowest_plasma_frequency_eV": 4.53, "highest_plasma_frequency_eV": 4.7, "resistivity_times_mean_free_path_along_best_axis_1e-16_ohm_m2": 11.2, "resistivity_times_mean_free_path_along_worst_axis_1e-16_ohm_m2": 15.2}, "ground_state": {"method": "r²SCAN", "program": "dft", "energy_above_hull_meV_per_atom": 64, "magnetic_order": "none"}, "notes_on_the_results": {"notes": ["The plasma frequency is 4.70 eV in the ab plane and 4.53 along c, with a root mean square of 4.64. On their own k-mesh, these sums have 0.63 states per eV and atom at the Fermi level.", "The resistivity times λ is 11.2 × 10⁻¹⁶ Ω m² in the ab plane and 15.2 along c, with a harmonic mean of 12.3."]}, "run_times": {"this_property": ["r²SCAN single point with band energies (10 atoms, 256 k-points, bands at 50 k-points): 20 s on 4 vCPUs (Intel Xeon).", "r²SCAN single point with band energies, 9 runs (10 atoms, 256 k-points): from 8 s (bands at 115 k-points) to 46 s (bands at 320 k-points) on 16 vCPUs, summing to 4.5 min.", "BoltzTraP2, band interpolation and Boltzmann transport, 5 runs (10 atoms, 6 bands): from 4 s (50 irreducible k-points) to 21 s (1,734 irreducible k-points) on 4 vCPUs (AMD EPYC), summing to 44 s.", "Together these used 76 vCPU-minutes."]}}